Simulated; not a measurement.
{"formula": "CuGa3As2Se2", "space_group": "P-4m2", "property": "point defect", "of": {"defect": "Se on As's site"}, "method": {"name": "HSE06 supercell at one k-point, with the atoms held where r²SCAN left them after a search in PBEsol, and corrected for its size", "program": "VASP 6.6.1, with our DFT code for the band gap and the permittivities, and pydefect 0.10.1 for the correction", "known_error": "This sort of defect wasn't checked systematically, but donors' levels deeper than 0.1 eV were 0.3 eV from measured ones on average, and anion vacancies' 0.5 eV."}, "notes": ["Charges from +1 to −1 were calculated, in a supercell of 64 atoms whose images lie 11.2 Å apart. There, at one mean-value k-point, away from Γ, VASP relaxed nine defect structures with PBEsol, and then, with r²SCAN, the best at each charge that the defect held. A relaxation stops, often at its first step in the second functional, once it is predicted to gain under 4 meV more in the first or 8 meV in the second, and that gain is counted. One that runs out of steps may have up to 50 meV left. The size correction (after Kumagai and Oba) uses a static permittivity of 11.5 to 12.3 by axis, from our DFT code's perturbation theory with r²SCAN. That functional gives this crystal a direct gap of only 0.30 eV, so the permittivity is a rough one, from a coarse k-mesh that avoids the points of high symmetry.", "A shallow level's depth isn't the hybrid's own, since the model takes its mass and permittivity from the study in r²SCAN.", "The remaining notes are on the crystal's structure and ground state.", "r²SCAN puts Cu's and Ag's filled d levels too high, so such a compound's gap is typically 0.6 to 1.1 eV too narrow, and can close."], "caution": "Some of these results are doubtful; see the notes after them.", "values": {"host_band_gap_eV": 0.97, "stable_charges": [1, 0], "transition_levels": [{"charges": "+1/0", "above_valence_band_eV": 0.97, "below_conduction_band_eV": 0.0, "kind": "shallow donor"}]}, "structure": {"cell": {"a": 3.976, "c": 11.282}, "sites": [["Cu", "1a", 0, 0, 0], ["Ga", "1d", 0, 0, 0.5], ["Ga", "2f", 0.5, 0.5, 0.2484], ["As", "2g", 0, 0.5, 0.3737], ["Se", "2g", 0, 0.5, 0.8801]], "relaxed_in": "r²SCAN", "starting_structure": "a calculated one, made by putting other elements into a structure from the Materials Project or the Crystallography Open Database and relaxing it with the learned potential PET-OMat"}, "ground_state": {"method": "r²SCAN", "program": "our DFT code", "energy_above_hull_meV_per_atom": 9, "magnetic_order": "none"}, "notes_on_the_results": {"notes": ["VASP then ran HSE06 on two of the defect's structures and on the perfect cell, with the atoms held. Those are the states that were stable in r²SCAN or might become so, and the hybrid hasn't tested any other charge. The valence-band top is the perfect cell's highest level, moved by r²SCAN's step from its k-point to the true top, and the gap of 1.0 eV is HSE06's by our DFT code.", "As the Fermi level rises through the gap, the defect's charge goes from +1 to 0. (+1/0) is shallow: no deeper state of its electron was found, and a hydrogen-like model with a calculated band mass of 0.083 free-electron masses binds it by under 0.01 eV. No negative state was found to be stable in the gap.", "Counting from the valence-band top, the study from r²SCAN's energies, in the same gap, has (+1/0) shallow, under 0.01 eV from the conduction-band bottom by a hydrogen-like model.", "At a charge of +1, it has 4 Ga at 2.54 Å, where As had 4 Ga at 2.44 Å.", "In HSE06 some of the charge is in a band at a charge of 0, so that state is left out.", "At a charge of −1 the extra electrons spread widely from each of the search's usual starting structures that settled in PBEsol, whose conduction band lies too low. So four distorted starting structures were relaxed again at a k-point where that band lies 0.74 eV higher. The lowest structure that kept those electrons localised was relaxed in r²SCAN at the usual k-point, and kept them there too.", "These further numbers aren't settled. A state at a charge of 0 isn't counted, since some of the charge is in a band. If it is counted, then by HSE06's own states, at +1 and 0, (+1/0) lies 0.50 eV inside the conduction band. The energy of so spread an electron depends on the cell. At its one k-point, the perfect crystal's lowest empty level lies 0.81 eV above the conduction-band bottom, and the electron gains up to 0.09 eV by exchange with itself.", "With so narrow a gap in r²SCAN the bands are far from parabolic, so the band mass is rough, and so is a shallow level's depth. Only the nearest neighbours are listed, so longer bonds may be left out."]}, "run_times": {"this_property": ["Our DFT code, r²SCAN single point (8 atoms, 50 k-points): 9 s on 4 vCPUs (AMD EPYC).", "Our DFT code, HSE06 single point with band energies, 2 runs (8 atoms, 147 k-points): 71 s (bands at 2 k-points) and 2.4 min (bands at 5 k-points) on 16 vCPUs (AMD EPYC).", "Our DFT code, HSE06 single point (8 atoms, 147 k-points): 47 s on 16 vCPUs (AMD EPYC).", "Our DFT code, r²SCAN single point with band energies (8 atoms, 150 k-points, bands at 4 k-points): 14 s on 4 vCPUs (AMD EPYC).", "Our DFT code, r²SCAN DFPT permittivity and Born charges with their ground state (8 atoms, 50 k-points): 4.5 min on 4 vCPUs (AMD EPYC).", "Our DFT code, r²SCAN DFPT Γ-point phonons with their ground state (8 atoms, 50 k-points): 24 min on 4 vCPUs (AMD EPYC).", "pydefect, finite-size charge corrections, 10 runs: 2 to 3 s each on 4 vCPUs, summing to 21 s.", "Its runs, timed or not, include those on the perfect crystal, and the semilocal search for the defect's structures."]}}